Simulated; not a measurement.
{"formula": "ZrPd", "space_group": "Cmcm", "property": "relaxed structure and ground state", "method": {"name": "MS2", "program": "VASP 6.6.1", "in_general": "The crystal is relaxed with density functional theory in VASP, a plane-wave PAW code, using MS2, a meta-GGA functional, with spin. DFT starts from a learned potential's guess (PET-MAD or PET-OMat) where that lies near the starting structure, and from the starting structure too where the guess goes far. A few collinear magnetic orders are tried wherever a moment survives, and the relaxation keeps the starting symmetry unless such an order lowers it. All this is at 0 K, for perfectly ordered crystals, without zero-point energy, spin–orbit coupling, a Hubbard U or long-range dispersion forces. VASP gives the energies, forces and stresses, and our own optimiser moves the atoms and the cell, with the stress corrected for the finite cutoff. In our tests, runs on one structure settled in states up to 0.17 eV per atom apart, and volumes were up to 8% too small."}, "structure": {"cell": {"a": 3.337, "b": 10.356, "c": 4.349}, "sites": [["Zr", "4c", 0, 0.1417, 0.25], ["Pd", "4c", 0, 0.4126, 0.25]], "relaxed_in": "MS2", "starting_structure": "a calculated one from the Materials Project", "before_relaxation": {"space_group": "Cmcm", "cell": {"a": 3.377, "b": 10.417, "c": 4.333}, "sites": [["Zr", "4c", 0, 0.1408, 0.25], ["Pd", "4c", 0, 0.4108, 0.25]]}}, "values": {"volume_Å3_per_atom": 18.78, "density_g_per_cm3": 8.74, "formation_energy_eV_per_atom": -0.669, "band_gap_eV": 0.0, "magnetic_order": "none"}, "notes_on_the_results": {"notes": ["Relaxed ZrPd: space group Cmcm, 4 atoms in the primitive cell, 18.78 Å³ per atom, 8.74 g/cm³", "Neighbours: Zr has 7 Pd (4 at 2.80, 1 at 2.81 and 2 at 2.90 Å) and 6 Zr (2 at 3.34 and 4 at 3.54 Å). Pd has 7 Zr (4 at 2.80, 1 at 2.81 and 2 at 2.90 Å) and 4 Pd (2 at 2.83 and 2 at 3.34 Å).", "Formation energy: −0.669 eV per atom, from hcp Zr (space group P6_3/mmc) and fcc Pd (space group Fm-3m, ferromagnetic in MS2, unlike the real metal).", "Magnetism: no moments. No lower state came from starting with parallel spins.", "Band gap (MS2): none, so it is a metal. The density of states at the Fermi level, averaged over about 0.1 eV, is 0.64 per eV per atom."]}, "run_times": {"this_calculation": ["VASP, MS2 single point, 3 runs (4 atoms, light settings): from 68 s (320 k-points) to 2.5 min (320 k-points, spin-polarised) on 4 vCPUs (AMD EPYC), summing to 5.8 min.", "The learned potential PET-OMat, finite-difference Hessian to precondition DFT's relaxation, 2 runs (4 atoms): 8 s each on 4 vCPUs (Intel Xeon).", "VASP, MS2 relaxation, 2 runs (4 atoms): 4.1 min (270 k-points, 6 steps) and 9.9 min (1,536 k-points, 4 steps) on 16 vCPUs (AMD EPYC).", "VASP, MS2 single point with band energies (4 atoms, 576 k-points, bands at 256 k-points): 2.9 min on 16 vCPUs (Intel Xeon).", "Together these used 4.9 vCPU-hours."]}}